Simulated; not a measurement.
{"formula": "FrClF4", "space_group": "C2/c", "property": "lattice thermal conductivity", "of": {"temperature_K": 600}, "method": {"name": "the phonons' Boltzmann equation with three-phonon, four-phonon and isotope scattering, and wave-like tunnelling between branches, on forces from r²SCAN", "program": "The DFT code, phono3py 4.13 and FourPhonon 1.3, with our own scripts for the force constants", "known_error": "In our tests near 300 K, some in PBEsol, crystals that were too anharmonic for this method or had imaginary modes came out at 0.3 to 4 times the measured value."}, "notes": ["The crystal is taken as perfectly ordered, and any mixing of its elements on one kind of site, as in a solid solution, would usually lower the conductivity, and greatly if their masses differ widely.", "An element's sites are numbered in the order in which the structure lists them.", "Fr is taken as one isotope, and the defects that radioactive decay leaves in a real crystal, which lower its conductivity, are left out.", "Wavevectors q are in the reciprocal axes of the conventional cell.", "The vibrations are calculated without spin–orbit coupling, which can shift them with such heavy atoms.", "The remaining notes are on the crystal's structure and ground state.", "Nearly all the compounds of Fr from which the hull is built are copies of like elements' compounds, so a missing competing phase is likelier than usual.", "The gap of a halide in r²SCAN is typically 25 to 35% too narrow, by our tests."], "caution": "Some of these results are doubtful; see the notes after them.", "structure": {"cell": {"a": 11.024, "b": 5.689, "c": 8.752, "beta": 109.63}, "sites": [["Fr", "4e", 0, 0.2039, 0.25], ["Cl", "4c", 0.25, 0.25, 0], ["F", "8f", 0.0781, 0.3072, 0.9347], ["F", "8f", 0.2253, 0.0105, 0.606]], "relaxed_in": "r²SCAN", "starting_structure": "a guess, made by putting other elements into another crystal's structure, with its cell estimated from like compounds, by learned potentials and a fit to DFT's volumes"}, "values": {"conductivity_W_per_m_K": null}, "ground_state": {"method": "r²SCAN", "program": "dft", "energy_above_hull_meV_per_atom": 0, "magnetic_order": "none"}, "notes_on_the_results": {"notes": ["The conductivity isn't settled, since at 600 K the calculated widths of its phonons are on average 53.4% of their frequencies, counting none as over 100%, and we trust this perturbation theory only up to 8%. Without four-phonon scattering, whose calculated rates are unsure once they are so high, the mean width would be 11.7%. The fitted force constants give no imaginary phonon.", "The solution itself came to 0.71 W/(m K), as a mean over directions. That and the figures below may be far off, and count as no values. In our tests, crystals that were too anharmonic mostly came out at 0.4 to 0.9 times their measured conductivities, but CuI at 4 times. The force constants were fitted to the forces in 118 randomly displaced supercells, with Born charges found by perturbation theory with r²SCAN.", "By direction, the solution came to 0.98 W/(m K) along a, 0.74 along b and 0.41 along c, and its principal values are 0.39, 0.74 and 1.00. The lowest lies 10° from c.", "The heat capacity is 1.85 MJ/(m³ K). In displacements as large as classical thermal motion's, the cubic forces are 25% of the harmonic ones. The strongest bonds set that figure, which says little of a loosely held atom. Over all the modes, most of which carry little heat, the phonons' widths are on average 53.4% of their frequencies, and would be 11.7% without four-phonon scattering. Four-phonon collisions make 68% of the scattering of those that carry the heat.", "Half of the heat is carried by phonons below 30 cm⁻¹, and nine tenths below 598, in a spectrum that reaches 636 and whose widest gap runs from 278 to 385. Half is carried by free paths of over 0.58 nm, in modes that hold 2.2% of the heat capacity. Half is carried by phonons that are faster than 1.4 km/s, and half by those that live longer than 0.39 ps. These medians follow whichever modes still carry the heat, so more scattering can raise them. Those figures are of the mean over directions. In the worst one, half of the heat is carried by modes that hold 0.90% of the heat capacity, and the carriers' velocities have a median component that way of 1.3 km/s, and their lifetimes a median of 0.24 ps. In the best, those are 0.85%, 1.0 km/s and 0.51 ps.", "By frequency, in steps of 100 cm⁻¹ from zero, the shares of the heat are 64, 1, 1, 0, 0, 25 and 10%. By branch, counted from the lowest at each wavevector, the first 6 carry 17, 18, 16, 2, 5 and 2%, and the other 30 together 39%.", "These are the 8 modes with the largest shares of the heat on this mesh of 770 wavevectors, each with its number of equivalent wavevectors, its frequency, speed and lifetime, and their joint share: branch 3 at q = (1/5, 0, 0), ×2, 13 cm⁻¹, 2.0 km/s, 3.5 ps, 1.9%; branch 3 at q = (0, 1/11, 0), ×2, 11 cm⁻¹, 2.0 km/s, 4.0 ps, 1.8%; branch 2 at q = (0, 1/11, 1/7), ×4, 8 cm⁻¹, 1.4 km/s, 4.0 ps, 1.5%; branch 2 at q = (1/5, 1/11, 0), ×4, 9 cm⁻¹, 1.6 km/s, 2.6 ps, 1.3%; branch 1 at q = (1/5, 0, 0), ×2, 7 cm⁻¹, 1.4 km/s, 4.7 ps, 1.2%; branch 3 at q = (1/5, 1/11, −1/7), ×4, 19 cm⁻¹, 2.1 km/s, 1.3 ps, 1.2%; branch 3 at q = (1/5, 1/11, 0), ×4, 19 cm⁻¹, 2.0 km/s, 1.2 ps, 1.1%; branch 2 at q = (1/5, 0, −1/7), ×2, 7 cm⁻¹, 1.3 km/s, 5.0 ps, 1.0%. The modes nearest Γ also stand for the longer waves that the mesh misses, so their shares, and those of the lowest frequencies, depend on the mesh. The four-phonon rates are sampled at random, so the lifetime and share of a mode that is scattered mostly that way can be far off.", "It would be 33% higher without four-phonon scattering, the same with one isotope of each element, and the same by relaxation times, which treat every collision as resisting the flow. Tunnelling between modes gives 91% of it, or 0.65 W/(m K), which is left out of the shares of the heat above. In grains of 100 nm, whose walls scatter every phonon, it is 0.71 W/(m K), or 100% as much. That includes 0.65 W/(m K) of tunnelling, which was calculated again with the walls' scattering added to the modes' widths. Of the heat in those grains, tunnelling aside, half is carried below 31 cm⁻¹ and nine tenths below 599, and the lowest three branches carry 50%. With tunnelling, the conductivity within such a grain is 0.98 W/(m K) along a, 0.74 along b and 0.41 along c. Tunnelling isn't calculated again for the mean values without four-phonon scattering and with one isotope of each element, but is held at 0.65 W/(m K).", "By the fitted force constants, the lowest optical mode at Γ is 37 cm⁻¹, moving the atoms mostly along a, with 96% of its kinetic energy on Fr; and the lowest mode of the waves that double the cell, at q = (0, 0, 1/2), is 18 cm⁻¹, with 71% of its kinetic energy on Fr and 21% on F (13% on F1). Under 40 cm⁻¹ the fit can be off by tens of cm⁻¹, and can hide a weak instability. A mode can be low because its atoms are heavy, so these shares needn't show which atom is held most loosely.", "At 600 K its phonons are strongly damped. Heat then also shifts their frequencies, which is left out, and can change the value by a third or more.", "A separate calculation of its harmonic spectrum, by frozen waves, found no imaginary mode at its own wavevectors."]}, "run_times": {"this_property": ["Drawing of randomly displaced supercells: 1 s on 4 vCPUs (AMD EPYC).", "r²SCAN single point, 64 runs: from 18 s (48 atoms, 6 k-points) to 69 s (60 atoms, 6 k-points) on 16 vCPUs (Intel Xeon), summing to 40 min.", "r²SCAN single point, 58 runs: from 31 s (36 atoms, 4 k-points) to 2.4 min (60 atoms, 3 k-points) on 4 vCPUs (Intel Xeon), summing to 71 min.", "r²SCAN DFPT permittivity and Born charges with their ground state (12 atoms, 48 k-points, 96-point k-mesh for the field's response in a reduced basis, 256-point k-mesh for the sum of the electric susceptibility): 3.4 min on 16 vCPUs (Intel Xeon).", "phono3py and FourPhonon, phonon Boltzmann transport with three-phonon scattering and randomly sampled four-phonon processes, after a fit of force constants to given forces (12 atoms, 770 three-phonon q-points): 8.4 min on 16 vCPUs (AMD EPYC).", "Together these used 19 vCPU-hours."]}}